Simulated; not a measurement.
{"series": "Responses to fields and strains: AlN with 4 Ca on cation sites and 2 X on cation sites, in a cell of 48 formula units, stress-free", "what_changes": "the element X", "about": "These values are gathered from the members' own records, and the series may have further members that aren't given here. A pair of members is compared in the methods that have both. The methods disagree on it if two put it in opposite orders, each by more than any stated margin, and it's otherwise too close to tell if one is within that margin. Signs are counted likewise. A percentage is null where the mean size is within the margin. Agreement between methods doesn't show that they're right.", "quantities": [{"quantity": "the wurtzite phase's static permittivity along c", "methods_and_checks": ["DFT, for one domain at 0 K, from structures that the learned potential PET-MAD proposed. Each functional has its own relaxations. Against measurements, the static permittivity of stress-free cells in r²SCAN+rVV10 had errors of −35 to +15% (9 values) in AlN and its alloys."], "members": [{"member": "Ta", "r²SCAN+rVV10": 10.22, "r²SCAN": 10.24, "PBEsol": 10.97, "LDA": 10.73, "HSE06": 10.18}, {"member": "V", "r²SCAN+rVV10": 10.58, "r²SCAN": 10.61, "PBEsol": 11.4, "LDA": 11.12, "HSE06": 10.51}], "agreement": {"margin": 0.05, "all methods": {"on_each_member's_sign": {"agree": 2, "disagree": 0}, "on_each_pair's_order": {"agree": 1, "disagree": 0}}, "r²SCAN against r²SCAN+rVV10": {"on_each_member's_sign": {"agree": 2, "disagree": 0}, "on_each_pair's_order": {"agree": 1, "disagree": 0}, "mean_difference": 0.025, "mean_absolute_difference_as_percent_of_the_mean_size": 0.2, "mean_absolute_difference_in_changes_between_members_as_percent_of_their_mean_size": 2.8}, "PBEsol against r²SCAN+rVV10": {"on_each_member's_sign": {"agree": 2, "disagree": 0}, "on_each_pair's_order": {"agree": 1, "disagree": 0}, "mean_difference": 0.785, "mean_absolute_difference_as_percent_of_the_mean_size": 7.5, "mean_absolute_difference_in_changes_between_members_as_percent_of_their_mean_size": 19.4}, "LDA against r²SCAN+rVV10": {"on_each_member's_sign": {"agree": 2, "disagree": 0}, "on_each_pair's_order": {"agree": 1, "disagree": 0}, "mean_difference": 0.525, "mean_absolute_difference_as_percent_of_the_mean_size": 5.0, "mean_absolute_difference_in_changes_between_members_as_percent_of_their_mean_size": 8.3}, "HSE06 against r²SCAN+rVV10": {"on_each_member's_sign": {"agree": 2, "disagree": 0}, "on_each_pair's_order": {"agree": 1, "disagree": 0}, "mean_difference": -0.055, "mean_absolute_difference_as_percent_of_the_mean_size": 0.5, "mean_absolute_difference_in_changes_between_members_as_percent_of_their_mean_size": 8.3}}}, {"quantity": "the wurtzite phase's e33, in C/m²", "methods_and_checks": ["DFT, for one domain at 0 K, from structures that the learned potential PET-MAD proposed. Each functional has its own relaxations. Against measurements, the constants e of stress-free cells in r²SCAN+rVV10 had errors of −13 to +24% (14 values) in AlN and its alloys."], "members": [{"member": "Ta", "r²SCAN+rVV10": 1.69, "r²SCAN": 1.63, "PBEsol": 1.77, "LDA": 1.86, "HSE06": 1.69}, {"member": "V", "r²SCAN+rVV10": 1.58, "r²SCAN": 1.53, "PBEsol": 1.67, "LDA": 1.76, "HSE06": 1.57}], "agreement": {"margin": 0.015, "all methods": {"on_each_member's_sign": {"agree": 2, "disagree": 0}, "on_each_pair's_order": {"agree": 1, "disagree": 0}}, "r²SCAN against r²SCAN+rVV10": {"on_each_member's_sign": {"agree": 2, "disagree": 0}, "on_each_pair's_order": {"agree": 1, "disagree": 0}, "mean_difference": -0.055, "mean_absolute_difference_as_percent_of_the_mean_size": 3.4, "mean_absolute_difference_in_changes_between_members_as_percent_of_their_mean_size": 9.1}, "PBEsol against r²SCAN+rVV10": {"on_each_member's_sign": {"agree": 2, "disagree": 0}, "on_each_pair's_order": {"agree": 1, "disagree": 0}, "mean_difference": 0.085, "mean_absolute_difference_as_percent_of_the_mean_size": 5.2, "mean_absolute_difference_in_changes_between_members_as_percent_of_their_mean_size": 9.1}, "LDA against r²SCAN+rVV10": {"on_each_member's_sign": {"agree": 2, "disagree": 0}, "on_each_pair's_order": {"agree": 1, "disagree": 0}, "mean_difference": 0.175, "mean_absolute_difference_as_percent_of_the_mean_size": 10.7, "mean_absolute_difference_in_changes_between_members_as_percent_of_their_mean_size": 9.1}, "HSE06 against r²SCAN+rVV10": {"on_each_member's_sign": {"agree": 2, "disagree": 0}, "on_each_pair's_order": {"agree": 1, "disagree": 0}, "mean_difference": -0.005, "mean_absolute_difference_as_percent_of_the_mean_size": 0.3, "mean_absolute_difference_in_changes_between_members_as_percent_of_their_mean_size": 9.1}}}, {"quantity": "the wurtzite phase's d33 with its plane clamped, in pm/V", "methods_and_checks": ["DFT, for one domain at 0 K, from structures that the learned potential PET-MAD proposed. Each functional has its own relaxations. Against measurements, the constants d of stress-free cells in r²SCAN+rVV10 had errors of −22 to +28% (9 values) in AlN and its alloys."], "members": [{"member": "Ta", "r²SCAN+rVV10": 5.59, "r²SCAN": 5.39, "PBEsol": 6.4, "LDA": 6.46, "HSE06": 5.67}, {"member": "V", "r²SCAN+rVV10": 5.14, "r²SCAN": 4.97, "PBEsol": 5.95, "LDA": 5.99, "HSE06": 5.14}], "agreement": {"margin": 0.05, "all methods": {"on_each_member's_sign": {"agree": 2, "disagree": 0}, "on_each_pair's_order": {"agree": 1, "disagree": 0}}, "r²SCAN against r²SCAN+rVV10": {"on_each_member's_sign": {"agree": 2, "disagree": 0}, "on_each_pair's_order": {"agree": 1, "disagree": 0}, "mean_difference": -0.185, "mean_absolute_difference_as_percent_of_the_mean_size": 3.4, "mean_absolute_difference_in_changes_between_members_as_percent_of_their_mean_size": 6.7}, "PBEsol against r²SCAN+rVV10": {"on_each_member's_sign": {"agree": 2, "disagree": 0}, "on_each_pair's_order": {"agree": 1, "disagree": 0}, "mean_difference": 0.81, "mean_absolute_difference_as_percent_of_the_mean_size": 15.1, "mean_absolute_difference_in_changes_between_members_as_percent_of_their_mean_size": 0.0}, "LDA against r²SCAN+rVV10": {"on_each_member's_sign": {"agree": 2, "disagree": 0}, "on_each_pair's_order": {"agree": 1, "disagree": 0}, "mean_difference": 0.86, "mean_absolute_difference_as_percent_of_the_mean_size": 16.0, "mean_absolute_difference_in_changes_between_members_as_percent_of_their_mean_size": 4.4}, "HSE06 against r²SCAN+rVV10": {"on_each_member's_sign": {"agree": 2, "disagree": 0}, "on_each_pair's_order": {"agree": 1, "disagree": 0}, "mean_difference": 0.04, "mean_absolute_difference_as_percent_of_the_mean_size": 0.7, "mean_absolute_difference_in_changes_between_members_as_percent_of_their_mean_size": 17.8}}}, {"quantity": "the wurtzite phase's thickness coupling kt², in %", "methods_and_checks": ["DFT, for one domain at 0 K, from structures that the learned potential PET-MAD proposed. Each functional has its own relaxations. Against measurements, the coupling of stress-free cells in r²SCAN+rVV10 had errors of −4 to +94% (7 values) in AlN and its alloys."], "members": [{"member": "Ta", "r²SCAN+rVV10": 9.4, "r²SCAN": 8.8, "PBEsol": 10.4, "LDA": 11.2, "HSE06": 9.6}, {"member": "V", "r²SCAN+rVV10": 8.0, "r²SCAN": 7.5, "PBEsol": 9.0, "LDA": 9.6, "HSE06": 8.0}], "agreement": {"margin": 0.15, "all methods": {"on_each_member's_sign": {"agree": 2, "disagree": 0}, "on_each_pair's_order": {"agree": 1, "disagree": 0}}, "r²SCAN against r²SCAN+rVV10": {"on_each_member's_sign": {"agree": 2, "disagree": 0}, "on_each_pair's_order": {"agree": 1, "disagree": 0}, "mean_difference": -0.55, "mean_absolute_difference_as_percent_of_the_mean_size": 6.3, "mean_absolute_difference_in_changes_between_members_as_percent_of_their_mean_size": 7.1}, "PBEsol against r²SCAN+rVV10": {"on_each_member's_sign": {"agree": 2, "disagree": 0}, "on_each_pair's_order": {"agree": 1, "disagree": 0}, "mean_difference": 1.0, "mean_absolute_difference_as_percent_of_the_mean_size": 11.5, "mean_absolute_difference_in_changes_between_members_as_percent_of_their_mean_size": 0.0}, "LDA against r²SCAN+rVV10": {"on_each_member's_sign": {"agree": 2, "disagree": 0}, "on_each_pair's_order": {"agree": 1, "disagree": 0}, "mean_difference": 1.7, "mean_absolute_difference_as_percent_of_the_mean_size": 19.5, "mean_absolute_difference_in_changes_between_members_as_percent_of_their_mean_size": 14.3}, "HSE06 against r²SCAN+rVV10": {"on_each_member's_sign": {"agree": 2, "disagree": 0}, "on_each_pair's_order": {"agree": 1, "disagree": 0}, "mean_difference": 0.1, "mean_absolute_difference_as_percent_of_the_mean_size": 1.1, "mean_absolute_difference_in_changes_between_members_as_percent_of_their_mean_size": 14.3}}}, {"quantity": "the wurtzite phase's C33, in GPa", "methods_and_checks": ["DFT, for one domain at 0 K, from structures that the learned potential PET-MAD proposed. Each functional has its own relaxations. Against measurements, the stiffness of stress-free cells in r²SCAN+rVV10 had errors of −16 to +14% (19 values) in AlN and its alloys."], "members": [{"member": "Ta", "r²SCAN+rVV10": 302.0, "r²SCAN": 302.0, "PBEsol": 276.0, "LDA": 287.0, "HSE06": 299.0}, {"member": "V", "r²SCAN+rVV10": 308.0, "r²SCAN": 308.0, "PBEsol": 282.0, "LDA": 293.0, "HSE06": 306.0}], "agreement": {"margin": 1.5, "all methods": {"on_each_member's_sign": {"agree": 2, "disagree": 0}, "on_each_pair's_order": {"agree": 1, "disagree": 0}}, "r²SCAN against r²SCAN+rVV10": {"on_each_member's_sign": {"agree": 2, "disagree": 0}, "on_each_pair's_order": {"agree": 1, "disagree": 0}, "mean_difference": 0.0, "mean_absolute_difference_as_percent_of_the_mean_size": 0.0, "mean_absolute_difference_in_changes_between_members_as_percent_of_their_mean_size": 0.0}, "PBEsol against r²SCAN+rVV10": {"on_each_member's_sign": {"agree": 2, "disagree": 0}, "on_each_pair's_order": {"agree": 1, "disagree": 0}, "mean_difference": -26.0, "mean_absolute_difference_as_percent_of_the_mean_size": 8.5, "mean_absolute_difference_in_changes_between_members_as_percent_of_their_mean_size": 0.0}, "LDA against r²SCAN+rVV10": {"on_each_member's_sign": {"agree": 2, "disagree": 0}, "on_each_pair's_order": {"agree": 1, "disagree": 0}, "mean_difference": -15.0, "mean_absolute_difference_as_percent_of_the_mean_size": 4.9, "mean_absolute_difference_in_changes_between_members_as_percent_of_their_mean_size": 0.0}, "HSE06 against r²SCAN+rVV10": {"on_each_member's_sign": {"agree": 2, "disagree": 0}, "on_each_pair's_order": {"agree": 1, "disagree": 0}, "mean_difference": -2.5, "mean_absolute_difference_as_percent_of_the_mean_size": 0.8, "mean_absolute_difference_in_changes_between_members_as_percent_of_their_mean_size": 16.7}}}]}